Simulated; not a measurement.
{"title": "HI breaking the Ge–Ge back bond of (*Ge)₂(*GeI)GeI, on Ge(100)-(2×1), with one I on each dimer atom", "sort": "cleavage of a back bond", "process": "chemical etching, by neutral molecules or atoms in a vacuum, with no ions, light or solvent", "equation": "(*Ge)₂(*GeI)GeI + HI(g) → (*Ge)(*GeI)GeI₂ + *GeH", "notation": "A star marks an atom that is bound to the rest of the solid, a dot a dangling bond, and (g) one molecule or atom in the gas.", "surface": "Ge(100)-(2×1), with one I on each dimer atom. It was made from the H-ended face, with I in place of each H.", "molecules": ["HI, hydrogen iodide"], "series": [{"series": "A molecule breaks one of a surface atom's bonds (the proton's relay: none; the surface: Ge(100)-(2×1), with one I on each dimer atom; the site: 1; the bond: to *Ge (a back bond); the atom's end groups: I; the atom's bonds to the solid: 3)", "what_changes": "the etchant", "here": "HI"}, {"series": "A molecule breaks one of a surface atom's bonds (the etchant: HI; the proton's relay: none; the surface: Ge(100)-(2×1), with one I on each dimer atom; the site: 1; the atom's end groups: I; the atom's bonds to the solid: 3; the kind of bond: one to the solid)", "what_changes": "the bond", "here": "to *Ge (a back bond)"}, {"series": "A molecule breaks one of a surface atom's bonds (the etchant: HI; the proton's relay: none; the atom's end groups: I; the atom's bonds to the solid: 3; the kind of bond: one to the solid)", "what_changes": "the surface and its site, and where an atom has unlike bonds the one that breaks", "here": "Ge(100)-(2×1), with one I on each dimer atom; site 1; (*Ge)₂(*GeI)GeI; bond to *Ge (a back bond)"}, {"series": "A molecule breaks one of a surface atom's bonds (the etchant: HX; the proton's relay: none; the surface: Ge(100)-(2×1), with one X on each dimer atom; the site: 1; the bond: to *Ge (a back bond); the atom's end groups: X; the atom's bonds to the solid: 3)", "what_changes": "the halogen X", "here": "I"}], "method": {"slab": "The slab was cut from the bulk crystal, with 7 atomic layers and an H-capped back. The lowest 2 layers and their H are held. For this record DFT relaxed all but the 32 held atoms of the slab's 80 (Ge₅₆H₁₆I₈), in a periodic cell of 11.31 by 11.31 Å at 90° (1.28 nm²) that is 27.5 Å high. The cell's sides and the held atoms' places were set beforehand, with our DFT code, another plane-wave PAW code.", "dft": "Plane-wave PAW DFT in VASP 6.6.1, with a cutoff of 500 eV, a 2×2 mesh of k-points shifted from Γ by 0.5 and 0.5 of a step, Gaussian smearing of 0.01 eV and a dipole correction. Each gas is one molecule in a box, at the same cutoff. The PAW datasets are VASP's Ge_GW, Ge_d, H_GW and I, whose projectors are applied in real space on slabs. Of an element's two, the one with the d shell as valence is for its atoms in the bonds that the search named, those that leave, those bound to N, O or F before the step, and a gas's. Structures were converged on r²SCAN+rVV10's own forces, to 0.045 eV/Å unless a doubt says otherwise, by our optimiser, in which a learned potential only chooses the next point. Each energy is then a single point from a fresh start, with its total moment held at a whole number. Where a closed shell on a slab had orbitals that polarise easily, or a narrow gap, a start with opposed moments was tried too, and a triplet if that won, if the gap was narrow or, in r²SCAN+rVV10, if one atom had filled and empty levels close together. A molecule with a small gap was tried at other total moments. Other methods began from r²SCAN+rVV10's moments, and on a slab kept an open shell's total. The lowest state is given, and that search can miss a lower one. The values in HSE06-D3(BJ), rev-vdW-DF2 and RPBE are such single points on r²SCAN+rVV10's structures, and not those methods' own minima or saddles. RPBE has no dispersion term, so can put a state that dispersion binds, as it does a large adsorbed molecule, far too high. Short launches in RPBE start each run, seed its spins, and print the charges of r²SCAN+rVV10's orbitals, which they then hold still. Their energies and forces, of which VASP can warn, aren't used. HSE06's exact exchange is on VASP's coarser grid (PRECFOCK = Fast), which by an estimate puts about 1% of such cases off by 0.02 to 0.05 eV, or over 10% of a small value.", "search": "Paths were searched with the potential PET-MAD (PET-MAD-S 1.6, learned from r²SCAN without spin), with D3(BJ) added. From 2 choices of reacting atoms it relaxed 96 poses with the bonds half made, tried to climb from 2 of them to saddles, and drove the bonds from 10 other starts, and found 4 paths, repeats included. 4 of the lowest paths were then tried in DFT. Each saddle has a negative curvature in DFT, and was followed down on both sides. A lower path, or another reaction altogether, may exist. Any barrier between the gas and the path's start wasn't searched for in DFT. Beside those counts, a second search from 22 new starts, with another learned potential, offered DFT two further paths. The lowest product was also sought by a second search, from new starts. ", "zero_point_terms": "They are harmonic, from the vibrations of 10 atoms at and around the reacting bonds, with all the others held. DFT's are from central differences of 0.03 Å, which soften the turning of an X–H, so that a free H₂'s or HF's reads up to about 200i cm⁻¹. "}, "known_errors": ["Where 17 saddles from the same search were set against experiments, mostly for small molecules on silicon and metals, r²SCAN+rVV10's energy from the gas was off by 0.38 eV on average (70% of their mean size), and too low in 16. Against seven measured activation energies of eliminations from silanes, halodisilanes and germanes in the gas, r²SCAN+rVV10 with zero-point terms was off by 0.18 eV on average (8%), and missed our mark on the changes between like reactions (0.28 eV off, or about 100% of their mean size). On those molecules ωB97M-V (7%) and CCSD(T) (5%) met our marks. The highest step of one atom's removal didn't predict the measured activation energies of eight whole etches of Si and SiO₂, and missed our mark. Three of those, all by halogens or their atoms, had a stage for which no path to a stable product was found, and the other five were off by 0.8 eV on average (about 80%). These checks, and any counts of repeated searches, are from calculations in our DFT code, another code. The quickest 26 of 28 steps that were searched afresh in both codes had the same sort of outcome, though in one a search found only a part of the path. Their r²SCAN+rVV10 barriers and other energies differed by a mean 0.018 eV (under 2%), and by at most 0.05 eV but for two reaction energies (0.13 and 0.28 eV), whose searches probably found different products. The other 2 weren't compared.", "In a random 44 steps with a whole barrier, a harder search from another seed moved that by a mean 0.04 eV (3%), and lowered no highest saddle by over 0.05 eV, but in two it found only a barrier 0.3 or 0.5 eV (5 or 48%) higher. Of eight with a partial or stray path, it lowered one by 1.05 eV (75% of those barriers' mean). Of 11 with no barrier, it gave a saddle in one. ", "Energies are electronic ones, extrapolated to no smearing, with no zero-point, thermal or entropy terms and no spin–orbit coupling. They hold for this slab and coverage, and the slab's size wasn't varied for this case."], "doubts": ["Some of these results are doubtful; see the notes after them."], "reacting_bonds": {"mechanism_searched": "The reacting Ge atom gains I, and the Ge atom from which it parts gains H.", "site_and_mechanism": "directly", "bonds_to_form": ["Ge49–I81", "Ge41–H82"], "bonds_to_break": ["I81–H82", "Ge49–Ge41"]}, "outcome": "Two saddles were found on the path. On the way other bonds change, and later change back (in intermediate 1, Ge41–I81 and Ge49–H82 formed). Its highest saddle adds the acid across the bond the other way round, and the H and the halogen then change places. ", "values": [{"quantity": "barrier", "definition": "The energy of saddle 1 less that of the adsorbed complex. It's the path's largest rise from a minimum to a later saddle. The path itself starts 1.35 eV above the latter, and no barrier between those two was calculated.", "eV": {"r²SCAN+rVV10": 2.16, "HSE06-D3(BJ)": 1.99, "rev-vdW-DF2": 1.8, "RPBE": 2.7}, "agreement": "The slab's 3 methods with dispersion span 0.36 eV, or 17% of r²SCAN+rVV10's value.", "zero_point_term_to_add_eV": {"r²SCAN+rVV10": -0.02}}, {"quantity": "saddle's energy from the gas", "definition": "The energy of saddle 1 less that of the reactants apart. It's negative where the saddle lies below the gas's level.", "eV": {"r²SCAN+rVV10": 1.93, "HSE06-D3(BJ)": 1.69, "rev-vdW-DF2": 1.57, "RPBE": 2.81}, "agreement": "The slab's 3 methods with dispersion agree on the sign, and span 0.36 eV, or 19% of r²SCAN+rVV10's value. RPBE, without dispersion, has the same sign as r²SCAN+rVV10.", "zero_point_term_to_add_eV": {"r²SCAN+rVV10": -0.01}}, {"quantity": "reverse barrier", "definition": "The energy of saddle 1 less that of the path's end. It's the largest such rise on the way back from the path's end.", "eV": {"r²SCAN+rVV10": 0.85, "HSE06-D3(BJ)": 0.83, "rev-vdW-DF2": 0.78, "RPBE": 0.88}, "agreement": "The slab's 3 methods with dispersion span 0.07 eV, or 8% of r²SCAN+rVV10's value.", "zero_point_term_to_add_eV": {"r²SCAN+rVV10": -0.07}}, {"quantity": "largest rise", "definition": "Each method's own largest rise from one state to a later one, between the reactants and the products, among the states that it calculated. In r²SCAN+rVV10 it's from the adsorbed complex to saddle 1.", "eV": {"r²SCAN+rVV10": 2.16, "HSE06-D3(BJ)": 1.99, "rev-vdW-DF2": 1.8, "RPBE": 2.81}, "agreement": "The slab's 3 methods with dispersion span 0.36 eV, or 17% of r²SCAN+rVV10's value.", "zero_point_term_to_add_eV": {"r²SCAN+rVV10": -0.02}}, {"quantity": "adsorption energy", "definition": "The energy of the adsorbed complex less that of the reactants apart. It's negative where the gas binds, before it reacts. Only places near the reacting sites were searched.", "eV": {"r²SCAN+rVV10": -0.23, "HSE06-D3(BJ)": -0.3, "rev-vdW-DF2": -0.22, "RPBE": 0.11}, "agreement": "The slab's 3 methods with dispersion agree on the sign, and span 0.08 eV, or 35% of r²SCAN+rVV10's value. RPBE, without dispersion, has the opposite sign to r²SCAN+rVV10.", "zero_point_term_to_add_eV": {"r²SCAN+rVV10": 0.01}}, {"quantity": "reaction energy", "definition": "The energy of the path's end less that of the reactants apart. It's negative where the step releases energy. The product is the minimum in which this path ends, and may not be the lowest.", "eV": {"r²SCAN+rVV10": 1.08, "HSE06-D3(BJ)": 0.86, "rev-vdW-DF2": 0.8, "RPBE": 1.93}, "agreement": "The slab's 3 methods with dispersion agree on the sign, and span 0.28 eV, or 26% of r²SCAN+rVV10's value. RPBE, without dispersion, has the same sign as r²SCAN+rVV10.", "zero_point_term_to_add_eV": {"r²SCAN+rVV10": 0.06}}, {"quantity": "reaction energy to the lowest product found", "definition": "The same equation's energy, to the lowest product of a separate search over sites and conformers, which a learned potential proposed and DFT relaxed. No path to that product is given. This case's series take this value. Its route or site: directly. In it Ge41 is bonded to H82, Ge33, Ge36 and Ge56; Ge49 is bonded to Ge52, I81, I73 and Ge42; I81 is bonded to Ge49; H82 is bonded to Ge41.", "eV": {"r²SCAN+rVV10": 0.92, "HSE06-D3(BJ)": 0.69, "rev-vdW-DF2": 0.64, "RPBE": 1.84}, "agreement": "The slab's 3 methods with dispersion agree on the sign, and span 0.28 eV, or 30% of r²SCAN+rVV10's value. RPBE, without dispersion, has the same sign as r²SCAN+rVV10."}], "rate_constants": {"about": "log₁₀ of rates in s⁻¹ over one saddle at one site, by harmonic transition-state theory. Each takes its method's energies, and r²SCAN+rVV10's quantum vibrations of the atoms that the zero-point terms cover, with those under 50 cm⁻¹ raised to that. The spread is that of the methods with dispersion. It isn't the whole error, since tunnelling, other paths, anharmonic motion and the other atoms' entropy are left out. None is given where a barrier is too low for the theory, or from a molecule that the method binds by under 3kT. They haven't been checked against measurements, and aren't rates of growth or etching.", "tables": [{"of": "From the gas over saddle 1. It's for a free site and an ideal gas at 1 Torr, and holds while adsorbed molecules mostly desorb again. None is given where they would mostly fill the site. ", "rates": [{"celsius": 25, "log10_per_second": {"r²SCAN+rVV10": -30.3, "HSE06-D3(BJ)": -26.2, "rev-vdW-DF2": -24.3, "RPBE": -45.2}, "spread_in_decades": 6.0}, {"celsius": 250, "log10_per_second": {"r²SCAN+rVV10": -16.3, "HSE06-D3(BJ)": -13.9, "rev-vdW-DF2": -12.8, "RPBE": -24.8}, "spread_in_decades": 3.5}, {"celsius": 600, "log10_per_second": {"r²SCAN+rVV10": -8.7, "HSE06-D3(BJ)": -7.3, "rev-vdW-DF2": -6.6, "RPBE": -13.8}, "spread_in_decades": 2.1}]}, {"of": "From the adsorbed complex over saddle 1. The molecule can desorb instead, so this doesn't rank gases by how readily they react. ", "rates": [{"celsius": 25, "log10_per_second": {"r²SCAN+rVV10": -24.6, "HSE06-D3(BJ)": -21.8, "rev-vdW-DF2": -18.5, "RPBE": null}, "spread_in_decades": 6.1}, {"celsius": 250, "log10_per_second": {"r²SCAN+rVV10": -9.3, "HSE06-D3(BJ)": -7.7, "rev-vdW-DF2": -5.8, "RPBE": null}, "spread_in_decades": 3.5}, {"celsius": 600, "log10_per_second": {"r²SCAN+rVV10": null, "HSE06-D3(BJ)": -0.2, "rev-vdW-DF2": null, "RPBE": null}}]}, {"of": "Backwards from the path's end over saddle 1. ", "rates": [{"celsius": 25, "log10_per_second": {"r²SCAN+rVV10": -0.6, "HSE06-D3(BJ)": -0.2, "rev-vdW-DF2": 0.7, "RPBE": -1.1}, "spread_in_decades": 1.3}, {"celsius": 250, "log10_per_second": {"r²SCAN+rVV10": 5.2, "HSE06-D3(BJ)": 5.4, "rev-vdW-DF2": 5.9, "RPBE": 4.9}, "spread_in_decades": 0.7}, {"celsius": 600, "log10_per_second": {"r²SCAN+rVV10": 8.3, "HSE06-D3(BJ)": 8.4, "rev-vdW-DF2": 8.7, "RPBE": 8.1}, "spread_in_decades": 0.4}]}]}, "states": {"about": "All of these are r²SCAN+rVV10's, unless a key names another method. An atom's number is its place in the cell, and a bonded neighbour is any atom within about 1.3 times the sum of the covalent radii, which at a saddle can be a mere contact. Energies count from the surface before the step, with any arriving gas far away. An imaginary wavenumber is from DFT's curvature along a direction that the optimiser's model gave, so its size is roughly a lower limit. Stiff vibrations are the harmonic ones above 1300 cm⁻¹, of the atoms around the reacting bonds alone. A slab's gap and edges are those of the whole thin slab at its k-points, surface states and underside included, so they aren't the material's own. Those points omit Γ, so they can overstate even the slab's gap, and serve only to compare states. Where a molecule has no bound empty level, its LUMO is a state of its box. The dipole is the whole cell's, and is positive where its positive end is on top. Bader's charges are left out where their basins were doubtful, and on a slab with covalent bonds between like atoms, where their signs can mislead. Hirshfeld's are on another scale, and are usually several times smaller. ", "in_order": [{"state": "the surface before the step", "is": "a minimum", "lengths_Å": {"Ge49–Ge41": 2.43}, "bonded_neighbours_Å": {"Ge41": "Ge49 2.43, Ge36 2.45, Ge33 2.47, Ge56 2.47", "Ge49": "Ge41 2.43, Ge42 2.43, Ge52 2.52, I73 2.52"}, "hirshfeld_charges_e": {"Ge41": -0.01, "Ge49": 0.04}, "gap_eV": {"r²SCAN+rVV10": 1.13, "HSE06-D3(BJ)": 1.51}, "band_edges_from_the_vacuum_eV": {"r²SCAN+rVV10": {"highest_filled": -5.54, "lowest_empty": -4.41}, "HSE06-D3(BJ)": {"highest_filled": -5.81, "lowest_empty": -4.3}}, "dipole_e_Å": -0.6}, {"state": "the arriving gas", "is": "a molecule of HI", "lengths_Å": {"I81–H82": 1.61}, "stiff_vibrations_per_cm": [2345], "bonded_neighbours_Å": {"I81": "H82 1.61", "H82": "I81 1.61"}, "hirshfeld_charges_e": {"I81": -0.04, "H82": 0.04}, "homo_lumo_gap_eV": {"r²SCAN+rVV10": 5.61, "HSE06-D3(BJ)": 6.2}}, {"state": "the adsorbed complex", "is": "a minimum off the path, the lowest that was found with the gas whole, which may lie at another site", "energy_eV": -0.23, "lengths_Å": {"I81–H82": 1.62, "H82–I73": 3.07, "H82–I77": 3.1}, "stiff_vibrations_per_cm": [2260], "bonded_neighbours_Å": {"I73": "Ge49 2.52", "I77": "Ge53 2.52", "I81": "H82 1.62", "H82": "I81 1.62"}, "hirshfeld_charges_e": {"I73": -0.04, "I77": -0.04, "I81": -0.04, "H82": 0.01}, "gap_eV": {"r²SCAN+rVV10": 1.13, "HSE06-D3(BJ)": 1.51}, "dipole_e_Å": -0.67}, {"state": "the path's start", "is": "a minimum", "energy_eV": 1.12, "lengths_Å": {"Ge49–I81": 3.97, "Ge41–H82": 3.47, "I81–H82": 1.64, "Ge49–Ge41": 2.47}}, {"state": "saddle 1", "is": "a saddle", "energy_eV": 1.93, "lengths_Å": {"Ge49–I81": 3.81, "Ge41–H82": 1.74, "I81–H82": 2.26, "Ge49–Ge41": 2.89}, "angles_deg": {"H82–I81–Ge49": 18, "Ge41–Ge49–I81": 57, "I81–H82–Ge41": 110, "Ge49–Ge41–H82": 36}, "imaginary_wavenumber_per_cm": 318, "bonded_neighbours_Å": {"Ge41": "H82 1.74, Ge56 2.48, Ge36 2.48, Ge33 2.50, Ge49 2.89", "Ge49": "H82 1.79, Ge42 2.43, Ge52 2.51, Ge41 2.89, I73 2.52", "I81": "Ge46 2.92", "H82": "Ge41 1.74, Ge49 1.79"}, "hirshfeld_charges_e": {"Ge41": 0.07, "Ge49": 0.1, "I81": -0.1, "H82": -0.06}, "gap_eV": {"r²SCAN+rVV10": 1.08, "HSE06-D3(BJ)": 1.42}, "dipole_e_Å": -0.58, "other_bonds_since_the_reactants": "Ge46–I81 formed"}, {"state": "intermediate 1", "is": "a minimum", "energy_eV": 1.39, "lengths_Å": {"Ge49–I81": 3.23, "Ge41–H82": 2.55, "I81–H82": 2.8, "Ge49–Ge41": 3.56}, "other_bonds_since_the_reactants": "Ge41–I81 and Ge49–H82 formed"}, {"state": "saddle 2", "is": "a saddle", "energy_eV": 1.8, "lengths_Å": {"Ge49–I81": 2.97, "Ge41–H82": 1.74, "I81–H82": 2.85, "Ge49–Ge41": 3.28}, "angles_deg": {"H82–I81–Ge49": 34, "Ge41–Ge49–I81": 54, "I81–H82–Ge41": 73, "Ge49–Ge41–H82": 17}, "stiff_vibrations_per_cm": [1374], "bonded_neighbours_Å": {"Ge41": "H82 1.74, Ge56 2.45, Ge33 2.48, Ge36 2.50, I81 2.87", "Ge49": "H82 1.69, Ge42 2.47, Ge52 2.51, I73 2.56, I81 2.97", "I81": "Ge41 2.87, Ge49 2.97", "H82": "Ge49 1.69, Ge41 1.74"}, "hirshfeld_charges_e": {"Ge41": 0.07, "Ge49": 0.12, "I81": -0.04, "H82": -0.1}, "gap_eV": {"r²SCAN+rVV10": 0.67, "HSE06-D3(BJ)": 1.02}, "dipole_e_Å": -0.57}, {"state": "the path's end", "is": "a minimum", "energy_eV": 1.08, "lengths_Å": {"Ge49–I81": 2.58, "Ge41–H82": 1.55, "I81–H82": 2.97, "Ge49–Ge41": 3.48}, "stiff_vibrations_per_cm": [1948], "bonded_neighbours_Å": {"Ge41": "H82 1.55, Ge36 2.42, Ge33 2.44, Ge56 2.47", "Ge49": "Ge42 2.50, Ge52 2.58, I73 2.56, I81 2.58", "I81": "Ge49 2.58", "H82": "Ge41 1.55"}, "hirshfeld_charges_e": {"Ge41": 0.03, "Ge49": 0.1, "I81": -0.02, "H82": -0.09}, "gap_eV": {"r²SCAN+rVV10": 1.0, "HSE06-D3(BJ)": 1.38}, "dipole_e_Å": -0.61}]}, "structures": {"about": "Positions in Å of the reacting groups and the atoms that hold them, with the vacuum along +z. The minima and saddles are r²SCAN+rVV10's. The slab is periodic in its plane, so two bonded atoms may be printed a cell apart.", "the path's start": "Ge33 2.83 5.66 12.83; Ge36 5.62 2.88 12.51; Ge41 4.31 4.16 14.20; Ge42 7.15 7.04 14.05; Ge46 1.37 7.15 14.20; Ge49 6.29 5.14 15.30; Ge52 7.95 3.27 15.30; Ge56 3.46 2.15 15.38; I73 6.39 6.08 17.68; I81 2.72 5.70 16.94; H82 4.09 6.56 16.69", "saddle 1": "Ge33 2.79 5.68 12.78; Ge36 5.69 2.85 12.49; Ge41 4.17 4.04 14.05; Ge42 7.16 7.09 14.04; Ge46 1.43 7.06 14.37; Ge49 6.44 5.21 15.40; Ge52 7.97 3.22 15.35; Ge56 3.42 2.11 15.39; I73 6.33 6.11 17.75; I81 2.85 5.72 16.54; H82 4.66 5.11 15.34", "saddle 2": "Ge33 2.76 5.68 12.64; Ge36 5.63 2.87 12.50; Ge41 4.13 4.15 14.04; Ge42 7.22 7.01 14.17; Ge46 1.38 7.20 14.04; Ge49 6.71 5.20 15.77; Ge52 8.21 3.22 15.40; Ge56 3.39 2.23 15.37; I73 6.83 5.68 18.28; I81 3.94 6.28 15.95; H82 5.62 4.22 14.93", "the path's end": "Ge33 2.78 5.67 12.67; Ge36 5.64 2.75 12.36; Ge41 4.28 4.12 13.82; Ge42 7.24 7.07 14.24; Ge46 1.37 7.16 14.05; Ge49 6.62 5.44 16.03; Ge52 7.91 3.30 15.36; Ge56 3.52 2.34 15.35; I73 7.59 5.78 18.37; I81 4.28 6.35 16.61; H82 5.46 5.04 14.21"}, "notes_on_the_results": {"doubts": ["The path's start lies 1.35 eV above the adsorbed complex. No path up to it was converged, so a higher saddle may lie there."]}, "run_times": ["r²SCAN+rVV10 relaxation in VASP, with the learned potential PET-MAD choosing the steps (80 atoms): 2,426 s on 16 vCPUs (AMD EPYC).", "r²SCAN+rVV10 single point in VASP, after a rough start in RPBE, 15 runs (80 to 82 atoms): 369 to 2,208 s each on 32 vCPUs (AMD EPYC, Intel Xeon).", "search for the step's paths with the learned potential PET-MAD and D3(BJ) (82 atoms): 1,139 s on 16 vCPUs (Intel Xeon).", "starts for a second search with the learned potential PET-MAD and D3(BJ) (82 atoms): 347 s on 8 vCPUs (AMD EPYC).", "searches for saddles and their ends with a learned potential, and not DFT (82 atoms): 46 s on one shared H100.", "single points on a second search's paths with the learned potential PET-MAD and D3(BJ) (82 atoms): 86 s on 4 vCPUs (AMD EPYC).", "r²SCAN+rVV10 relaxation in VASP, with the learned potential PET-MAD choosing the steps, 6 runs (80 to 82 atoms): 419 to 1,406 s each on 32 vCPUs (AMD EPYC, Intel Xeon).", "r²SCAN+rVV10 relaxation of a molecule in VASP, with the learned potential PET-MAD choosing the steps (2 atoms): 52 s on 8 vCPUs (AMD EPYC).", "r²SCAN+rVV10 single point of a molecule in VASP, after a rough start in RPBE (2 atoms): 125 s on 8 vCPUs (AMD EPYC).", "r²SCAN+rVV10 search for saddles and their ends in VASP, with the learned potential PET-MAD choosing the steps (82 atoms): 33,830 s on 32 vCPUs (AMD EPYC).", "search for the lowest product with the learned potential PET-MAD and D3(BJ) (82 atoms): 189 s on 16 vCPUs (AMD EPYC).", "first guesses at the step's saddles with the learned potential PET-MAD and D3(BJ) (82 atoms): 298 s on 16 vCPUs (AMD EPYC).", "relaxations with a learned potential, and not DFT (82 atoms): 30 s on one shared H100.", "checks of the proposed structures with the learned potential PET-MAD and D3(BJ) (82 atoms): 20 s on 8 vCPUs (Intel Xeon).", "rev-vdW-DF2 single point in VASP, after a rough start in RPBE, 8 runs (80 to 82 atoms): 283 to 1,346 s each on 16 vCPUs (AMD EPYC, Intel Xeon).", "RPBE single point in VASP, after a rough start in RPBE, 8 runs (80 to 82 atoms): 279 to 706 s each on 16 vCPUs (AMD EPYC, Intel Xeon).", "HSE06-D3(BJ) single point in VASP, after a rough start in RPBE, 8 runs (80 to 82 atoms): 1,015 to 7,952 s each on 32 vCPUs (AMD EPYC, Intel Xeon).", "rev-vdW-DF2 single point of a molecule in VASP, after a rough start in RPBE (2 atoms): 33 s on 8 vCPUs (AMD EPYC).", "RPBE single point of a molecule in VASP, after a rough start in RPBE (2 atoms): 17 s on 8 vCPUs (AMD EPYC).", "HSE06-D3(BJ) single point of a molecule in VASP, after a rough start in RPBE (2 atoms): 26 s on 8 vCPUs (AMD EPYC).", "r²SCAN+rVV10 force constants by finite differences in VASP, 9 runs (80 to 82 atoms): 4,963 to 7,623 s each on 32 vCPUs (AMD EPYC, Intel Xeon).", "r²SCAN+rVV10 force constants by finite differences in VASP (2 atoms): 300 s on 8 vCPUs (AMD EPYC).", "r²SCAN+rVV10 search for a saddle and its ends in VASP, with the learned potential PET-MAD choosing the steps, 2 runs (82 atoms): 1,983 to 2,608 s each on 32 vCPUs (AMD EPYC)."]}